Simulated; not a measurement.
{"material": "amorphous AlNbO₄ on GaN", "family": "amorphous insulators on GaN and silicon carbide", "design": {"channel": "GaN", "host": "Nb", "guest": "Al", "share": 0.5, "nitrogen": 0}, "what": "one cell of amorphous AlNbO₄", "formula": "Al18Nb18O72", "method": "Quenched from the melt with the learned potential PET-MAD, which also gave the vibrations, and relaxed with its cell in r²SCAN (our DFT code). The gap with vibrations is from one snapshot, so its difference from the gap at rest is noisy. A gap is at Γ. It passes over one filled level for every 20 anions, and up to as many empty ones that are spread over fewer than ten atoms. Our DFT code is version 0.2.0, and VASP is version 6.6.1, in our patched build r10. PET-MAD gives forces in two ways, as the gradient of its energy and by a quicker direct prediction, which needn't agree with it. This cell was quenched with the gradient, and the glasses in the method's own check against measurements with the direct forces. The optical permittivity is from r²SCAN in VASP.", "check_against_measurements": {"summary": "Barriers for holes were compared with 18 photoemission values from three groups, mostly of simple oxides on GaN. A change of insulator within one group's values was 0.63 eV off, against 1.03 eV for predicting no change, but among the metal oxides alone it was hardly better than predicting no change. Barriers for electrons failed the same check (1.6 eV off, no better than no change), and oxynitrides, the interface's own dipole and the other properties are unchecked.", "properties": {"barrier for holes": {"bar": "missed, with an error in a change of 0.63 eV, where 0.5 was allowed and predicting no change gives 1.03", "least_change_taken_as_resolved": "0.65 eV"}}, "failed": {"barrier for electrons": "an error in a change of 1.63 eV, against a bar of 0.50 and 1.60 for predicting no change"}}, "known_limit": "Against 12 measured cases on GaN and SiC, ten of this method's conduction edges were within about 0.8 eV, as often high as low. MgO's was about 3 eV too low, and that of an oxide of Al and Ti 1.5 eV too high. So a change in the barrier for electrons between insulators was no better than predicting none.", "caveats": ["By our own rule, a cell is partly crystallised if its cations' strongest Bragg peak is over half a perfect crystal's. Glassy ones have 0.15 to 0.4 of it, and some lie between.", "The hybrid's gaps of these glasses can miss those of real films by about 2 eV either way. Silica's is 9.9 eV against a measured 8.9 (Afanas'ev and Stesmans, 2000), and MgO's barriers on GaN are 2.3 eV for holes and 0.1 for electrons, against a measured 1.2 and 2.8 (Supardan and colleagues, 2019)."], "quench_ps": 13.8, "partly_crystallised": false, "density_g_cm3": 3.506, "optical_permittivity_zz": 3.486, "gap_ev": {"r2scan": 3.901, "hse06": 4.991, "dielectric_dependent_pbe0": 6.109, "dielectric_dependent_pbe0_with_vibrations": 5.861}, "cations": {"Al": {"anions_around": 4.389, "median_bond_angstrom": 1.786}, "Nb": {"anions_around": 5.167, "median_bond_angstrom": 1.923}}, "largest_force_left_ev_angstrom": 0.046, "structure_from_learned_potential": {"lattice_angstrom": [[11.67, 0.0, 0.0], [0.0, 11.67, 0.0], [0.0, 0.0, 11.67]], "sites_fractional": [["O", 0.9532, 0.7747, 0.7224], ["Al", 0.3231, 0.1918, 0.1341], ["O", 0.5939, 0.5596, 0.8399], ["O", 0.6884, 0.1855, 0.643], ["Nb", 0.7055, 0.5846, 0.7264], ["Al", 0.3449, 0.3913, 0.0003], ["O", 0.3341, 0.4039, 0.8409], ["O", 0.2075, 0.8363, 0.7121], ["Al", 0.6225, 0.9632, 0.8578], ["O", 0.8041, 0.663, 0.8435], ["O", 0.5905, 0.4098, 0.2362], ["O", 0.3106, 0.7529, 0.9606], ["Nb", 0.3928, 0.8795, 0.024], ["O", 0.7132, 0.8732, 0.7748], ["O", 0.5303, 0.9712, 0.7116], ["O", 0.1544, 0.3406, 0.3611], ["Al", 0.4015, 0.0699, 0.4662], ["Al", 0.8552, 0.7018, 0.2936], ["O", 0.6767, 0.2388, 0.0762], ["O", 0.5515, 0.6038, 0.0978], ["O", 0.7198, 0.6304, 0.2738], ["O", 0.0544, 0.2183, 0.5012], ["O", 0.3387, 0.7245, 0.4715], ["O", 0.0745, 0.5874, 0.5772], ["O", 0.1867, 0.1574, 0.189], ["Al", 0.553, 0.0719, 0.2546], ["Nb", 0.1841, 0.6449, 0.9612], ["O", 0.6795, 0.7028, 0.6235], ["O", 0.9377, 0.9335, 0.8679], ["O", 0.4092, 0.8478, 0.1762], ["O", 0.558, 0.5477, 0.4302], ["O", 0.964, 0.0842, 0.6838], ["O", 0.1215, 0.7256, 0.0835], ["Nb", 0.0953, 0.8712, 0.3814], ["Nb", 0.3676, 0.3792, 0.693], ["Nb", 0.5817, 0.5695, 0.2531], ["O", 0.6661, 0.1309, 0.3402], ["O", 0.3143, 0.3515, 0.1568], ["O", 0.9246, 0.4148, 0.4361], ["O", 0.8346, 0.1362, 0.4635], ["Nb", 0.9841, 0.0772, 0.842], ["O", 0.1538, 0.6404, 0.8003], ["Al", 0.6824, 0.1111, 0.5067], ["O", 0.8087, 0.8341, 0.2361], ["O", 0.5081, 0.297, 0.688], ["O", 0.4539, 0.9978, 0.3412], ["O", 0.4526, 0.6771, 0.2993], ["O", 0.537, 0.8305, 0.4663], ["Nb", 0.0407, 0.099, 0.1724], ["Al", 0.2353, 0.4277, 0.2653], ["O", 0.6926, 0.3221, 0.8422], ["Nb", 0.091, 0.7262, 0.6732], ["Nb", 0.7151, 0.1913, 0.9304], ["Al", 0.2025, 0.2568, 0.4819], ["O", 0.4605, 0.7714, 0.679], ["O", 0.2465, 0.3226, 0.6103], ["Nb", 0.4092, 0.578, 0.4638], ["Nb", 0.7662, 0.929, 0.1175], ["O", 0.4739, 0.1836, 0.1807], ["Al", 0.6585, 0.3213, 0.6957], ["O", 0.3348, 0.0374, 0.0443], ["O", 0.7297, 0.0156, 0.9652], ["Nb", 0.359, 0.8864, 0.6951], ["Nb", 0.2999, 0.1078, 0.8793], ["O", 0.3433, 0.95, 0.8529], ["O", 0.3191, 0.2366, 0.9834], ["O", 0.7049, 0.9627, 0.5457], ["Nb", 0.6136, 0.8532, 0.6089], ["Al", 0.8171, 0.1383, 0.3116], ["O", 0.3927, 0.519, 0.6183], ["O", 0.9477, 0.2175, 0.277], ["Al", 0.0636, 0.6488, 0.1976], ["O", 0.5253, 0.1167, 0.5348], ["O", 0.8727, 0.186, 0.887], ["O", 0.8623, 0.5349, 0.6691], ["Nb", 0.4085, 0.8252, 0.3539], ["Al", 0.5959, 0.5153, 0.9839], ["O", 0.5883, 0.1183, 0.8455], ["Al", 0.8414, 0.8161, 0.8344], ["Al", 0.5298, 0.1339, 0.6919], ["Al", 0.0099, 0.3064, 0.3835], ["O", 0.018, 0.9931, 0.4474], ["O", 0.7488, 0.5102, 0.012], ["O", 0.0275, 0.0926, 0.0186], ["O", 0.3025, 0.1674, 0.431], ["Al", 0.9648, 0.1019, 0.5355], ["O", 0.2513, 0.8787, 0.3435], ["O", 0.8647, 0.6603, 0.4419], ["Nb", 0.9279, 0.5459, 0.5272], ["O", 0.1052, 0.7976, 0.5212], ["O", 0.0181, 0.7444, 0.3085], ["O", 0.3469, 0.9606, 0.5565], ["O", 0.6236, 0.9689, 0.1693], ["Al", 0.5535, 0.309, 0.1341], ["O", 0.8196, 0.7981, 0.0045], ["O", 0.3765, 0.1465, 0.7476], ["O", 0.1385, 0.531, 0.2304], ["O", 0.0608, 0.9558, 0.2247], ["O", 0.9132, 0.6275, 0.168], ["O", 0.8472, 0.0564, 0.1841], ["O", 0.5017, 0.3939, 0.0154], ["Nb", 0.8591, 0.6243, 0.0069], ["O", 0.6695, 0.4557, 0.6393], ["O", 0.3339, 0.4791, 0.3704], ["O", 0.5348, 0.8848, 0.9562], ["O", 0.0005, 0.5821, 0.9606], ["O", 0.1504, 0.1079, 0.8317], ["O", 0.26, 0.5189, 0.0096]]}, "structure_after_r2scan": {"lattice_angstrom": [[11.853, 0.248, 0.083], [0.248, 11.962, -0.039], [0.083, -0.039, 11.064]], "sites_fractional": [["O", 0.9615, 0.7647, 0.7403], ["Al", 0.3219, 0.1913, 0.1471], ["O", 0.5884, 0.5557, 0.8321], ["O", 0.686, 0.1862, 0.645], ["Nb", 0.7058, 0.5834, 0.7207], ["Al", 0.3428, 0.3853, 0.0094], ["O", 0.3205, 0.3968, 0.8474], ["O", 0.2206, 0.8234, 0.7172], ["Al", 0.6292, 0.9712, 0.8561], ["O", 0.7884, 0.6672, 0.8464], ["O", 0.5775, 0.4129, 0.2444], ["O", 0.3249, 0.7648, 0.9654], ["Nb", 0.4074, 0.8877, 0.0251], ["O", 0.7248, 0.8781, 0.771], ["O", 0.5415, 0.9768, 0.7088], ["O", 0.1505, 0.3419, 0.3647], ["Al", 0.4058, 0.0764, 0.4675], ["Al", 0.8198, 0.6984, 0.293], ["O", 0.6816, 0.2358, 0.0899], ["O", 0.5215, 0.5947, 0.097], ["O", 0.6908, 0.6376, 0.2717], ["O", 0.0516, 0.2164, 0.4997], ["O", 0.3442, 0.7438, 0.5083], ["O", 0.0833, 0.6009, 0.5665], ["O", 0.1894, 0.1468, 0.2017], ["Al", 0.5589, 0.0744, 0.2527], ["Nb", 0.2196, 0.6508, 0.9552], ["O", 0.6878, 0.7033, 0.6166], ["O", 0.9403, 0.9353, 0.8758], ["O", 0.4299, 0.851, 0.1824], ["O", 0.5326, 0.5448, 0.443], ["O", 0.9752, 0.066, 0.6728], ["O", 0.1031, 0.6993, 0.0536], ["Nb", 0.1017, 0.871, 0.3626], ["Nb", 0.3594, 0.374, 0.6933], ["Nb", 0.5587, 0.5691, 0.2577], ["O", 0.67, 0.1362, 0.3348], ["O", 0.3087, 0.3472, 0.1679], ["O", 0.9293, 0.421, 0.4352], ["O", 0.8352, 0.1352, 0.463], ["Nb", 0.989, 0.0709, 0.8403], ["O", 0.1659, 0.6335, 0.7996], ["Al", 0.685, 0.1117, 0.5034], ["O", 0.8065, 0.838, 0.2536], ["O", 0.5082, 0.3058, 0.6858], ["O", 0.4585, 0.003, 0.3379], ["O", 0.4343, 0.6827, 0.3111], ["O", 0.5464, 0.8303, 0.4635], ["Nb", 0.0495, 0.0867, 0.1811], ["Al", 0.2217, 0.4321, 0.2678], ["O", 0.6888, 0.32, 0.8473], ["Nb", 0.0969, 0.7326, 0.6692], ["Nb", 0.7181, 0.1894, 0.9331], ["Al", 0.1958, 0.2531, 0.4841], ["O", 0.4848, 0.7759, 0.6957], ["O", 0.2375, 0.3216, 0.6148], ["Nb", 0.387, 0.5898, 0.4746], ["Nb", 0.7759, 0.9274, 0.1206], ["O", 0.4746, 0.1859, 0.1845], ["Al", 0.6563, 0.3242, 0.6928], ["O", 0.3441, 0.0389, 0.0479], ["O", 0.7348, 0.0191, 0.9636], ["Nb", 0.366, 0.8737, 0.6878], ["Nb", 0.3007, 0.1079, 0.8776], ["O", 0.352, 0.9528, 0.8435], ["O", 0.3135, 0.2329, 0.988], ["O", 0.7078, 0.9631, 0.5321], ["Nb", 0.6289, 0.8583, 0.6119], ["Al", 0.8197, 0.1434, 0.3041], ["O", 0.3696, 0.518, 0.629], ["O", 0.9457, 0.2199, 0.2704], ["Al", 0.0502, 0.637, 0.1858], ["O", 0.5278, 0.1225, 0.5312], ["O", 0.8719, 0.1779, 0.8784], ["O", 0.8688, 0.5427, 0.6682], ["Nb", 0.4145, 0.8364, 0.3666], ["Al", 0.58, 0.5058, 0.9814], ["O", 0.5882, 0.123, 0.8521], ["Al", 0.8461, 0.8157, 0.8435], ["Al", 0.5329, 0.1414, 0.6943], ["Al", 0.0082, 0.3074, 0.378], ["O", 0.0221, 0.0123, 0.3985], ["O", 0.7245, 0.5049, 0.0225], ["O", 0.0335, 0.1043, 0.0212], ["O", 0.3028, 0.1695, 0.4321], ["Al", 0.9701, 0.0982, 0.5197], ["O", 0.2563, 0.8818, 0.3471], ["O", 0.8669, 0.6631, 0.4367], ["Nb", 0.9392, 0.5524, 0.5229], ["O", 0.0861, 0.8266, 0.529], ["O", 0.0568, 0.7358, 0.3037], ["O", 0.3591, 0.9593, 0.5476], ["O", 0.6313, 0.9704, 0.1676], ["Al", 0.5536, 0.3063, 0.1419], ["O", 0.82, 0.8008, 0.0089], ["O", 0.3802, 0.1563, 0.7453], ["O", 0.1131, 0.5119, 0.2132], ["O", 0.0815, 0.9358, 0.1915], ["O", 0.9002, 0.6336, 0.1741], ["O", 0.8601, 0.0478, 0.1855], ["O", 0.4977, 0.3836, 0.0155], ["Nb", 0.8376, 0.607, 0.0078], ["O", 0.6857, 0.4514, 0.6326], ["O", 0.3058, 0.5064, 0.3704], ["O", 0.5462, 0.8889, 0.9535], ["O", 0.9557, 0.5335, 0.9565], ["O", 0.1556, 0.0998, 0.8259], ["O", 0.2869, 0.5271, 0.0221]]}, "run_times": ["r²SCAN and HSE06 on the channel's crystal in our DFT code (4 atoms): 11 s on 16 vCPUs (Intel Xeon).", "melt and quench of the insulator on the channel with PET-MAD, 10 runs (291 atoms): 1,407 to 2,378 s each on 16 vCPUs (AMD EPYC).", "r²SCAN relaxation of the stack in our DFT code, 10 runs (381 atoms): 387 to 877 s each on 16 vCPUs (AMD EPYC, Intel Xeon).", "melt, quench and vibrations of the glass with PET-MAD, on its energy's gradient, 6 runs (108 atoms): 4,153 to 4,322 s each on 4 vCPUs (AMD EPYC).", "r²SCAN relaxation of the glass in our DFT code, 6 runs (108 atoms): 162 to 330 s each on 16 vCPUs (AMD EPYC, Intel Xeon).", "levels of the glass in our DFT code, once with HSE06 and twice with dielectric-dependent PBE0, 6 runs (108 atoms): 221 to 320 s each on 16 vCPUs (AMD EPYC, Intel Xeon)."]}